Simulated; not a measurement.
{"formula": "WO3", "space_group": "P2_1/c", "property": "the gap in a hybrid made for molecules, with unscreened exchange at long range", "method": {"name": "a long-range corrected hybrid, starting from the crystal as relaxed in r²SCAN", "program": "dft", "settings": {"hybrid": "LC-wPBE"}, "run_in": "LC-ωPBE", "as_run": ["The DFT code calculated the crystal as relaxed in r²SCAN, with no atom moved, in LC-ωPBE, which has no exact exchange at short range and 100% at long range, on PBE."], "in_general": "CAM-B3LYP (Yanai et al., 2004) and LC-ωPBE (Vydrov and Scuseria, 2006) lack a crystal's screening. Spin–orbit coupling and zero-point motion are left out. Allowing for those, in our tests CAM-B3LYP's gaps were 1 to 3 eV too wide in semiconductors and main-group oxides, and LC-ωPBE's 4 to 5, reaching 5 and 7 with partly filled d shells. CAM-B3LYP was within about 1 eV in alkali halides and alkaline-earth fluorides. The DFT code gives the levels and the moments. Our own scripts find the band edges, taking levels between the k-mesh's points from a like hybrid of shorter range."}, "notes": ["The DFT code calculated the crystal as relaxed in r²SCAN, with no atom moved, in LC-ωPBE, which has no exact exchange at short range and 100% at long range, on PBE."], "values": {"band_gap_by_LC-ωPBE_in_eV": 8.18}, "structure": {"cell": {"a": 7.341, "b": 7.554, "c": 10.603, "beta": 133.12}, "sites": [["W", "4e", 0.0331, 0.0301, 0.2807], ["W", "4e", 0.4688, 0.5255, 0.7168], ["O", "4e", 0.0229, 0.2406, 0.7353], ["O", "4e", 0.2134, 0.0106, 0.9951], ["O", "4e", 0.2238, 0.0355, 0.5055], ["O", "4e", 0.2787, 0.5339, 0.2787], ["O", "4e", 0.2801, 0.5336, 0.7807], ["O", "4e", 0.5026, 0.7405, 0.2206]], "relaxed_in": "r²SCAN", "starting_structure": "a measured one from the Crystallography Open Database"}, "notes_on_the_results": {"notes": ["Band gap (LC-ωPBE): 8.18 eV, direct, at Γ. r²SCAN's own gap is 2.04 eV, and direct."]}, "run_times": {"this_calculation": ["LC-ωPBE single point (32 atoms, 3×3×3 k-mesh): 3.2 min on 16 vCPUs (AMD EPYC).", "The DFT code, double-range-separated hybrid single point with band energies (32 atoms, 3×3×3 k-mesh, bands at 6 k-points): 5.8 min on 16 vCPUs (Intel Xeon).", "Together these used 2.4 vCPU-hours."]}}